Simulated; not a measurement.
{"formula": "MoN2", "space_group": "P-6m2", "property": "Seebeck coefficient against doping and temperature", "of": {"carriers": "electrons"}, "method": {"name": "Boltzmann equation at a constant relaxation time, on HSE06's bands with spin–orbit coupling, as our own script fitted them to its levels and r²SCAN's", "program": "The DFT code and BoltzTraP2 26.3.1", "known_error": "In our tests on 16 doped crystals with gaps under 1 eV in r²SCAN, it missed 66 measured coefficients by 20 μV/K in the median, and nine in ten by under 70."}, "notes": ["BoltzTraP2 interpolated the bands from 247 k-points that symmetry leaves distinct, and misses further points near the edges by about 1 meV.", "Each mass is that of one parabolic band with as many electrons and the same conductivity or Seebeck coefficient.", "The values without an axis are for grains of all orientations side by side.", "While one sign of carrier conducts, the coefficient depends on how the relaxation time changes with energy, and not on its length. The second set of values has scattering in proportion to the density of states, which in doped crystals missed measurements by more, nearly always falling short, and sometimes had the wrong sign.", "Doping only moves the Fermi level in the static crystal's bands, which is crude at 10²¹ per cm³. Phonon drag and polarons are left out, and whether the crystal can be so doped or so heated isn't calculated."], "caution": "Some of these results are doubtful; see the notes after them.", "values": {"net_doping_per_cm3": [1e+18, 1e+19, 1e+20, 1e+21], "seebeck_coefficient_microvolt_per_K": {"300 K": [-485, -291, -122, -44], "600 K": [-586, -390, -204, -97], "900 K": [-659, -465, -276, -145]}, "seebeck_coefficient_with_scattering_by_density_of_states_microvolt_per_K": {"300 K": [-416, -228, -82, 10], "600 K": [-520, -324, -143, -6], "900 K": [-563, -379, -189, -35]}, "seebeck_coefficient_by_axis_microvolt_per_K": {"a": {"300 K": [-485, -291, -123, -44], "600 K": [-587, -390, -204, -94], "900 K": [-658, -464, -274, -139]}, "c": {"300 K": [-481, -287, -119, -54], "600 K": [-583, -386, -202, -131], "900 K": [-665, -484, -299, -195]}}, "conductivity_over_relaxation_time_1e18_per_ohm_m_s": {"300 K": [0.055, 0.55, 5.2, 42], "600 K": [0.051, 0.51, 4.9, 40], "900 K": [0.047, 0.46, 4.5, 38]}, "conductivity_over_relaxation_time_by_axis_1e18_per_ohm_m_s": {"a": {"300 K": [0.075, 0.74, 7.1, 58], "600 K": [0.069, 0.69, 6.7, 55], "900 K": [0.063, 0.63, 6.1, 51]}, "c": {"300 K": [0.016, 0.16, 1.5, 10], "600 K": [0.014, 0.14, 1.4, 11], "900 K": [0.014, 0.13, 1.3, 13]}}, "undoped_seebeck_coefficient_microvolt_per_K": {"600 K": 167, "900 K": 115}, "undoped_seebeck_coefficient_with_scattering_by_density_of_states_microvolt_per_K": {"600 K": 740, "900 K": 509}, "undoped_seebeck_coefficient_by_axis_microvolt_per_K": {"a": {"600 K": -55, "900 K": -48}, "c": {"600 K": 787, "900 K": 564}}, "undoped_conductivity_over_relaxation_time_1e18_per_ohm_m_s": {"600 K": 5.2e-05, "900 K": 0.0045}, "undoped_conductivity_over_relaxation_time_by_axis_1e18_per_ohm_m_s": {"a": {"600 K": 5.7e-05, "900 K": 0.0049}, "c": {"600 K": 4.1e-05, "900 K": 0.0035}}, "undoped_carriers_of_each_sign_per_cm3": {"600 K": 420000000000000.0, "900 K": 3.8e+16}, "fermi_level_above_the_conduction_band_bottom_eV": {"300 K": [-0.08, -0.01, 0.08, 0.32], "600 K": [-0.22, -0.09, 0.04, 0.29], "900 K": [-0.38, -0.2, -0.01, 0.25]}, "conductivity_mass_in_electron_masses": {"300 K": [0.51, 0.51, 0.54, 0.67], "600 K": [0.55, 0.55, 0.57, 0.7], "900 K": [0.61, 0.61, 0.62, 0.73]}, "seebeck_mass_in_electron_masses": {"300 K": [0.94, 0.95, 1.0, 1.5], "600 K": [1.0, 1.0, 1.1, 1.7], "900 K": [1.2, 1.2, 1.3, 1.9]}, "highest_power_factor_over_relaxation_time_1e10_W_per_m_K2_s": {"300 K": 8.2, "600 K": 38, "900 K": 81}, "doping_at_that_power_factor_per_cm3": {"300 K": 1e+21, "600 K": 1e+21, "900 K": 1e+21}, "seebeck_coefficient_at_that_power_factor_microvolt_per_K": {"300 K": -44, "600 K": -97, "900 K": -145}, "with_a_coefficient_of_at_least_100_microvolt_per_K": {"highest_power_factor_over_relaxation_time_1e10_W_per_m_K2_s": {"300 K": 7.8, "600 K": 33}, "doping_at_that_power_factor_per_cm3": {"300 K": 9e+19, "600 K": 8e+20}, "seebeck_coefficient_at_that_power_factor_microvolt_per_K": {"300 K": -127, "600 K": -100}}, "gap_of_these_bands_eV": 1.17}, "structure": {"cell": {"a": 2.906, "c": 3.876}, "sites": [["Mo", "1a", 0, 0, 0], ["N", "2h", "1/3", "2/3", 0.3205]], "relaxed_in": "r²SCAN", "starting_structure": "a calculated one from the Open Quantum Materials Database"}, "ground_state": {"method": "r²SCAN", "program": "dft", "energy_above_hull_meV_per_atom": 41, "magnetic_order": "none"}, "notes_on_the_results": {"notes": ["The bands are r²SCAN's, corrected by a fit to HSE06's own levels at 80 k-points. Near the edges the fit misses a point that is left out of it by about 7 meV, on average.", "The bands have a gap of 1.17 eV, against a gap of 0.99 eV in r²SCAN with spin–orbit coupling.", "Within 0.3 eV of their bottom, the conduction bands have minima at K (2 valleys). Valleys with a barrier of under 15 meV between them count as one.", "The undoped values hang on the gap, and the coefficient above all on the assumption that electrons and holes have the same relaxation time. At 600 and 900 K they hold only for a perfect crystal, since a real one's defects can outnumber so few carriers. At 600 K the coefficient can be tens of μV/K off, since the sums count no state over 18 kT from the Fermi level. At 300 K the gap is too wide for the sums to give them.", "The highest power factor is sought among the dopings of 10¹⁷ to 10²¹ per cm³ that give the coefficient the carriers' own sign, and leave the Fermi level within 0.5 eV of the gap. At 300, 600 and 900 K it is still rising at one of those limits. At 300 and 600 K its coefficient is under 100 μV/K in size, so the carriers' own conduction of heat would leave a poor thermoelectric.", "The remaining notes are on the crystal's structure and ground state.", "Another structure of this formula, one built by analogy in space group P6_3/mmc, lies 10 meV per atom below the crystal.", "At its size, the gap in r²SCAN is typically 20 to 40% too narrow, by our tests, and can be under half the real one."]}, "run_times": {"this_property": ["r²SCAN+SOC single point with band energies, 6 runs (3 atoms, 384 k-points): from 6 s (bands at 4 k-points) to 14 s (bands at 134 k-points) on 4 vCPUs (AMD EPYC), summing to 56 s.", "Gaussian-process model of a hybrid's correction to the bands, 3 runs: 1 s each on 4 vCPUs (AMD EPYC), summing to 3 s.", "HSE06+SOC single point with band energies, 2 runs (3 atoms, 294 k-points, light settings): 23 s (bands at 28 k-points) and 27 s (bands at 20 k-points) on 16 vCPUs (AMD EPYC).", "BoltzTraP2, band interpolation and Boltzmann transport (3 atoms, 6 bands, 247 irreducible k-points): 11 s on 4 vCPUs (AMD EPYC).", "BoltzTraP2, band interpolation and search for valleys (3 atoms, 6 bands, 247 irreducible k-points): 7 s on 4 vCPUs (AMD EPYC).", "Together these used 18 vCPU-minutes."]}}